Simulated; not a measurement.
{"formula": "KSbF6", "space_group": "P4_2/mcm", "property": "relaxed structure and formation energy", "method": {"name": "r²SCAN", "program": "dft", "known_error": "On oxides and halides in our tests, it missed measured formation enthalpies by 0.07 eV per atom and volumes by 1% on average. Its competing phases and elements may have used one too. Put on one zero, their energies agreed within 0.13 meV per atom in nine of ten, but about one magnetic run in fifty ended in another state."}, "notes": ["A learned potential took the relaxation's first steps, and DFT finished it. No distortion of lower symmetry was looked for, except any that an order of spins or orbitals brings, so the crystal may be unstable against one.", "The values with spin–orbit coupling rest on a further run, with no atom moved. All the others leave it out.", "The hull is built from a list of measured and predicted phases of these elements, in the same method. Most of those were relaxed by a learned potential and then loosely by DFT, which in a few left the potential's cell as it was.", "A label such as F1 counts that element's sites, in the structure's order.", "The formation energy is relative to bcc K, rhombohedral Sb and F₂ molecules.", "The gap of a halide in r²SCAN is typically 25 to 35% too narrow, by our tests."], "values": {"formation_energy_eV_per_atom": -2.772, "energy_above_hull_meV_per_atom": 0, "cohesive_energy_eV_per_atom": 3.86, "band_gap_eV": 6.24, "gap_is_direct": true, "least_direct_gap_eV": 6.24, "density_g_per_cm3": 3.44, "volume_Å3_per_atom": 16.61, "magnetic_order": "none", "formation_energy_with_spin_orbit_eV_per_atom": -2.767, "band_gap_with_spin_orbit_eV": 6.25, "least_direct_gap_with_spin_orbit_eV": 6.25, "dimensions_of_bonding": 3, "is_polar": false, "nearest_neighbours_Å": {"Sb–F": 1.89, "K–F": 2.6}, "neighbours": {"K": "8 F (4 at 2.60 and 4 at 3.02 Å) [KF₈ triangular dodecahedron]", "Sb": "6 F (4 at 1.89 and 2 at 1.90 Å) [SbF₆ octahedron]", "F1": "1 Sb at 1.90 Å and 2 K at 3.02 Å", "F2": "1 Sb at 1.89 Å and 1 K at 2.60 Å"}, "lowest_mixture_of_other_formulas": [{"formula": "SbF5", "space_group": "I4/m", "share_of_atoms": 0.75, "formation_energy_eV_per_atom": -2.399, "structure_is_by_analogy": true}, {"formula": "KF", "space_group": "Fm-3m", "share_of_atoms": 0.25, "formation_energy_eV_per_atom": -2.929, "structure_is_from": "the Materials Project"}], "energy_above_that_mixture_meV_per_atom": -241}, "measured": ["Measured on KSbF6 (cubic, Ia-3): density 3.457 g/cm³."], "structure": {"cell": {"a": 5.231, "c": 9.71}, "sites": [["K", "2b", 0, 0, 0.25], ["Sb", "2c", 0.5, 0.5, 0], ["F", "4i", 0.243, 0.243, 0], ["F", "8o", 0.3181, 0.3181, 0.3632]], "relaxed_in": "r²SCAN", "before_relaxation": {"source": "a calculated one from the Materials Project", "space_group": "P4_2/mcm", "cell": {"a": 5.188, "c": 9.706}, "sites": [["K", "2b", 0, 0, 0.25], ["Sb", "2c", 0.5, 0.5, 0], ["F", "4i", 0.2407, 0.2407, 0], ["F", "8o", 0.317, 0.317, 0.3629]]}}, "notes_on_the_results": {"notes": ["Another structure of this formula, one built by analogy with a form of RbSbF₆, in space group R-3, lies 5 meV per atom below the crystal, which counts as a tie, and its volume is about 10% smaller.", "The relaxed crystal is itself among the listed phases, one from the Materials Project, and the Materials Project or the COD lists a sample in its space group.", "No moments survive from a start with parallel spins.", "The band gap is direct, at Γ."]}, "run_times": {"relaxation_and_ground_state": ["r²SCAN single point, 3 runs (16 atoms): from 10 s (36 k-points, spin-polarised) to 12 s (150 k-points) on 4 vCPUs (AMD EPYC), summing to 33 s.", "r²SCAN relaxation (16 atoms, 36 k-points, 5 steps): 10 s on 4 vCPUs (AMD EPYC).", "r²SCAN single point with band energies, 2 runs (16 atoms, 36 k-points): 6 s (bands at 3 k-points) and 13 s (bands at 43 k-points) on 4 vCPUs (AMD EPYC).", "r²SCAN+SOC single point with band energies (16 atoms, 32 k-points, bands at 9 k-points): 10 s on 16 vCPUs (AMD EPYC).", "Together these used 6.8 vCPU-minutes."]}}